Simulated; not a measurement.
{"film": "amorphous sp²-bonded BN", "guest": "Hf", "method": "Plane-wave PAW DFT in our DFT code, at Γ, in fixed periodic cells with one added atom of the guest. Many starts were proposed by a learned potential, and r²SCAN found every structure here, with a cutoff of 330 eV, coarse grids and a held total spin. Energies are single points at those structures, with a free spin and the program's search for lower electronic states, in r²SCAN, r²SCAN+rVV10 and PBEsol at 570 eV, and in HSE06 and DD-PBE0 at 510 eV. (The cutoffs are smooth, and the program's warnings quote their upper ends, 10% higher.) Another method may prefer another site, spin or path than r²SCAN's. DD-PBE0 is PBE0 with 1/ε∞ of exact exchange, here 0.27. A full shell with a wide gap was tested for a magnetic state only in r²SCAN. There is no spin–orbit coupling, and no thermal or zero-point term. A cell's highest filled and lowest empty Kohn–Sham levels are given where they lie at the guest, shifted for its images, which can put them outside the gap.", "cells": "The film is modelled by 5 periodic cells, with no surface, which were chosen from 12 for a low energy and a wide gap. Each was built from chosen groups, with no dangling bond, by Wooten, Winer and Weaire's bond switching on our own rough springs, at a chosen 2.1 g/cm³, so its chemistry is assumed, and a deposited film has more defects. The learned potential PET-MAD-S 1.6 then relaxed each, with or without a brief anneal, and kept whichever of 20 or more local disturbances lowered it, and r²SCAN+rVV10 relaxed it to zero stress. This record uses 3 of them.", "check_against_measurements": "We found no measured energy of solution or charge level to check these against. Ten ions' bonds in silica, two silicate glasses and As₂Se₃ were a mean of 3.7% from those in X-ray absorption, and mostly too long, which missed our mark of 3%. The measured ions have compensating charges nearby, which these lack, and six are in a glass of another composition.", "known_errors": "Cells scatter by a median 0.14 eV, and in 10 trials another seed's first search moved the stablest energy by a mean of 0.15 eV (each about 6% of a typical one), and at worst by 0.65 eV. In cells four times as large, 9 energies at charge +1 moved by a mean of 0.02 eV (about 1%), 16 at +2 by 0.10 eV (2%), and 10 at higher charges by 0.25 eV (5%), and at worst by 0.53 eV. About a tenth of charged sites have a potential that is centred away from the guest, and can be further off. VASP's r²SCAN, at the same structures, differed from 21 energies of solution by a mean of 0.04 eV (1.5%). A search twice as hard found a site over 0.1 eV lower for 16 of 81 charges, and ended that much higher for 3. Real films have rarer and deeper sites, and other defects, than a few small cells do, and their density may differ.", "film_alone": {"atoms_in_a_cell": {"B": 66, "N": 66}, "density_g_per_cm3": 2.14, "r²SCAN_permittivity_at_Γ_as_a_median_of_three_cells": {"static": 5.74, "optical": 3.69}, "gap_at_Γ_eV": {"r²SCAN": 2.53, "r²SCAN+rVV10": 2.5, "PBEsol": 1.99, "HSE06": 3.39, "DD-PBE0": 4.33}, "flaws_summed_over_these_cells": {"B with 4 bonds": 2}}, "definitions": "An energy of solution is that of moving one atom from its own crystal (hcp Hf, relaxed in each semilocal method on a dense mesh), or from the vacuum, to the lowest site found in a cell. Any electrons go to or from the middle of that method's gap. A real contact sets another Fermi level, and each eV higher adds the charge × 1 eV, so a negative energy needn't mean that the metal dissolves. A charge is the whole cell's, and needn't be the guest's oxidation state. Its images are corrected by Kumagai and Oba's scheme. Charges from 0 to +3 were tried. A learned potential relaxed over 100 starts in a cell, in its voids and its bonds, and at each charge r²SCAN relaxed the lowest few and some others. The guest replaces no atom, so a slow reaction with the film could end lower. A charge has values only if r²SCAN leaves no loose electron, hole or spin in the film in at least half of the cells, though the film's own bonds may take up or give a pair of electrons. A level under 0 or over the gap lies in a band. Two of the film's atoms count as bonded up to 0.33 Å over their covalent radii's sum, unless both are Si, Ge, B or P and they share two or more N, O or C neighbours. A bond is listed as broken or made only if their distance also changes by over 0.5 Å, and a metal's contacts with metals, Si or Ge aren't listed.", "stablest_charge_at_mid-gap": {"r²SCAN": "0", "r²SCAN+rVV10": "0", "PBEsol": "0", "HSE06": "0", "DD-PBE0": "0"}, "references'_moments_μB": {"the_free_atom": 2.0}, "mean_charge_levels_over_the_valence_edge_eV": {"r²SCAN": {"+2/0": 0.72}, "r²SCAN+rVV10": {"+2/0": 0.71}, "PBEsol": {"+2/0": 0.46}, "HSE06": {"+2/0": 1.34}, "DD-PBE0": {"+2/0": 1.84}}, "methods_agree_on": {"the_stablest_charge": true, "the_sign_from_its_crystal": true, "the_sign_from_the_free_atom": true}, "charges_with_no_value": {"+1": "In r²SCAN much of the spin lies in the film, away from the guest, in most or all of the cells.", "+3": "In r²SCAN a hole lies in the film, or in a new bond between its anions, in most or all of the cells."}, "doubts": ["Some of these results are doubtful; see the notes after them."], "notes_on_the_results": {"doubts": ["No lower charge than the stablest was tried.", "At charge 0 in cell 1, the guest binds to or undoes a flaw of the cell's own (B with 4 bonds), which may hold some of the charge, and may be rarer in a real film.", "At charge 0 in cell 2, the film ends 2.62 eV lower in r²SCAN once the guest is taken out again, and that gain isn't counted.", "At charge +2 in cell 2, the film ends 2.62 eV lower in r²SCAN once the guest is taken out again, and that gain isn't counted."]}, "run_times": ["the guest's starting places, by geometry alone, 3 runs: 12 to 14 s each on 4 vCPUs (AMD EPYC 9755).", "relaxations with a learned potential, and not DFT, 24 runs (133 atoms): 7 to 38 s each on one shared H100.", "relaxations at each charge, in r²SCAN at the searches' cutoff, in our DFT code, 3 runs (133 atoms): 152 to 195 s each on one H100.", "single points in r²SCAN, then r²SCAN+rVV10, then PBEsol, with the search for lower states, in our DFT code, 12 runs (132 to 133 atoms): 33 to 386 s each on 8 vCPUs (AMD EPYC, AMD EPYC 9755).", "single points in HSE06, then DD-PBE0, with the search for lower states, in our DFT code, 3 runs (132 atoms): 12 to 15 s each on one H200.", "relaxations at each charge, in r²SCAN at the searches' cutoff, in our DFT code, 3 runs (133 atoms): 691 to 1,840 s each on 4 vCPUs (AMD EPYC 9755).", "relaxations of the film with the guest taken out, in r²SCAN at the searches' cutoff, in our DFT code, 3 runs (132 atoms): 434 to 1,018 s each on 4 vCPUs (AMD EPYC 9755).", "single points in r²SCAN, with the search for lower states, in our DFT code, 3 runs (132 atoms): 123 to 1,106 s each on 8 vCPUs (AMD EPYC 9755).", "single points in HSE06, then DD-PBE0, with the search for lower states, in our DFT code, 9 runs (133 atoms): 22 to 31 s each on one H100.", "the free atom in r²SCAN, in our DFT code (1 atoms): 132 s on 8 vCPUs (AMD EPYC).", "the free atom in r²SCAN+rVV10, in our DFT code (1 atoms): 177 s on 8 vCPUs (AMD EPYC).", "the free atom in PBEsol, in our DFT code (1 atoms): 54 s on 8 vCPUs (AMD EPYC).", "the free atom in HSE06, in our DFT code (1 atoms): 108 s on 8 vCPUs (AMD EPYC).", "the free atom in DD-PBE0, in our DFT code (1 atoms): 185 s on 8 vCPUs (AMD EPYC 9755).", "the guest's own crystal, relaxed in r²SCAN, in our DFT code (2 atoms): 23 s on 8 vCPUs (AMD EPYC).", "the guest's own crystal, relaxed in r²SCAN+rVV10, in our DFT code (2 atoms): 26 s on 8 vCPUs (AMD EPYC).", "the guest's own crystal, relaxed in PBEsol, in our DFT code (2 atoms): 13 s on 8 vCPUs (AMD EPYC)."]}